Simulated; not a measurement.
{"formula": "Fe4ZnC", "space_group": "C2/c", "property": "electric field gradients and quadrupole couplings", "method": {"name": "r²SCAN", "program": "dft", "known_error": "In our tests on 74 crystals, none a known magnet or with a U, 83 quadrupole couplings lay typically 10% from the measured ones, but small ones can be far off, and in four salts with nearly degenerate d orbitals Fe's Mössbauer splittings were mostly 1.6 to 3 times too large."}, "notes": ["The gradients are for atoms at rest. Vzz is the tensor's principal value of largest size. A coupling is the size of eQVzz/h, for the isotope's tabulated quadrupole moment Q (Stone, IAEA, INDC(NDS)-0833, 2021). A site's number counts its element's sites in the structure's order.", "The gradients are those of the magnetic state, whose order, uneven filling of the orbitals or slight distortion can give a site a gradient or an asymmetry that the structure's symmetry forbids. Where it makes a site's atoms differ, the largest is given. An NQR line leaves out the hyperfine field of that order, which would split it.", "The remaining notes are on the crystal's structure and ground state.", "r²SCAN puts the magnetic metals Cr, Fe and Co too low in energy beside many of their compounds, so one that has been made can seem unstable, most of all where that element is among its competing phases.", "r²SCAN can give a metal moments that are too large, or that the real one lacks, and can choose the wrong order."], "caution": "Some of these results are doubtful; see the notes after them.", "structure": {"cell": {"a": 11.842, "b": 4.66, "c": 4.981, "beta": 106.51}, "sites": [["Fe", "8f", 0.097, 0.0704, 0.9716], ["Fe", "8f", 0.1974, 0.3977, 0.6283], ["Zn", "4e", 0, 0.4259, 0.25], ["C", "4c", 0.25, 0.25, 0]], "relaxed_in": "r²SCAN", "starting_structure": "a calculated one from the Alexandria database"}, "values": {"sites": {"Fe1": {"Vzz_1e21_V_per_m2": -4.19, "asymmetry": 0.45}, "Fe2": {"Vzz_1e21_V_per_m2": -3.07, "asymmetry": 0.32}, "Zn": {"Vzz_1e21_V_per_m2": 2.29, "asymmetry": 0.46, "Vzz_axis": "at 77° to its shortest bond (to Fe)", "isotope": "67Zn", "quadrupole_coupling_size_MHz": 6.76, "highest_NQR_line_MHz": 1.95}, "C": {"Vzz_1e21_V_per_m2": 0.39, "asymmetry": 0.67}}}, "ground_state": {"method": "r²SCAN", "program": "dft", "energy_above_hull_meV_per_atom": 120, "magnetic_order": "ferromagnetic"}, "notes_on_the_results": {"notes": ["At Fe1, Fe2 and C, a coarser mesh of k-points may change the gradient by up to a quarter, or by 0.04 × 10²¹ V/m² where it is small."]}, "run_times": {"this_property": ["r²SCAN single point with electric field gradients, 2 runs (12 atoms, spin-polarised): 60 s (768 k-points) and 85 s (1,620 k-points) on 16 vCPUs (AMD EPYC)."]}}